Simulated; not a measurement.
{"formula": "La2NiRh4As3", "space_group": "P-4m2", "property": "magnetic moments under pressure", "method": {"name": "r²SCAN, from cells of slightly less and more volume with the shape and atoms relaxed, at 0 K", "program": "dft", "known_error": "In our tests of r²SCAN on three strongly magnetic metals, the net moment's fall with pressure was within 12% of the measured one in two of them, but three times too small in YFe₂, and in 29 crystals whose d ln m/d ln V was 1 or more, another meta-GGA found no magnetic order in half, and typically differed by a factor of two in the rest."}, "notes": ["The remaining notes are on the crystal's structure and ground state.", "r²SCAN can give a metal moments that are too large, or that the real one lacks, and can choose the wrong order."], "caution": "The crystal's structure or ground state is in some doubt; see the notes after the results.", "structure": {"cell": {"a": 4.239, "c": 10.07}, "sites": [["La", "2g", 0, 0.5, 0.2407], ["Ni", "1a", 0, 0, 0], ["Rh", "1c", 0.5, 0.5, 0.5], ["Rh", "1d", 0, 0, 0.5], ["Rh", "2g", 0, 0.5, 0.8782], ["As", "1b", 0.5, 0.5, 0], ["As", "2g", 0, 0.5, 0.637]], "relaxed_in": "r²SCAN", "starting_structure": "a calculated one from the Alexandria database"}, "values": {"log_moment_slope_with_log_volume": 4.62, "hydrostatic_bulk_modulus_GPa": 146}, "ground_state": {"method": "r²SCAN", "program": "dft", "energy_above_hull_meV_per_atom": 27, "magnetic_order": "ferromagnetic", "kind_of_order_is_decided_in_this_method": false}, "notes_on_the_results": {"notes": ["With 2% less and more volume (steps of 0.02 in ln V), and the shape and atoms relaxed, in the same magnetic order, the pressure changes by +3.08 and −2.78 GPa, which is a bulk modulus of 146 GPa. Each 1% of volume changes a by 0.39% and c by 0.23%.", "The integral of the spin density's size, which is 0.14 μB per atom, changes by −6.99% when squeezed and by +11.48% when stretched, so d ln m/d ln V is 4.62. The net moment changes by +0.009 and −0.050 μB per formula unit.", "The remaining notes are on the crystal's structure and ground state.", "The magnetic order is undecided, since the lowest states are too close to rank with confidence."]}, "run_times": {"this_property": ["r²SCAN relaxation in a fixed cell, 7 runs (10 atoms, 486 k-points, spin-polarised): from 34 s (3 steps) to 67 s (4 steps) on 16 vCPUs (AMD EPYC), summing to 5.2 min."]}}